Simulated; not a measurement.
{"material": "amorphous Ge₂₉Se₇₁", "family": "selector and phase-change alloys", "design": {"base": "Se", "second": "Ge", "second_percent": 29, "third": null, "third_percent": 0, "fourth": null, "fourth_percent": 0}, "nominal_atomic_percent": {"Ge": 29.0, "Se": 71.0}, "method": "A learned potential (a NEP) cooled 6 melts of about 100 atoms (starting temperature 1200 K) at 0.7 K/ps, under 0.3 GPa, and another, PET-MAD, annealed them. r²SCAN+rVV10 then relaxed each glass's atoms and volume at 0 K. The melts were cooled under a load, which was chosen to bring six trial glasses near their measured densities. So fast a quench leaves more disorder than a real glass has, and the composition may really crystallise or unmix. VASP then calculated the cells in r²SCAN+rVV10 at one k-point, without spin. A cell counts as relaxed if no force is over 0.15 eV/Å. A learned potential proposes how the ions follow a strain or a field, and directions in which it slides are pinned. That can leave one cell's modulus a fifth too high. The moduli are Voigt's averages, an upper bound. Neighbours are counted within 0.4 Å of the sum of their covalent radii but not across four-membered rings, and their means are over the atoms. The mean bond length averages each kind of bond's median. The formation energy is from the elements' crystals and molecules, whose runs had their own cutoff and k-meshes, with no correction. The electrons' responses are plain r²SCAN's. The spectrum is of independent electrons on a finer mesh, with the empty bands raised by HSE06's shift. Tauc's line is fitted where α is 100,000 to 400,000 per cm. The index is at 1550 nm, from that spectrum alone. The index leaves out the defects' absorption, below the Tauc gap or under 0.25 eV in r²SCAN. A nearly gapless cell's index can be a fifth from the others'.", "check_against_measurements": {"summary": "Against measurements on chalcogenide films and glasses, this method's mean error, and its root-mean-square error in a change, were: density 3% low and 4% (32 cases, and 1 with no value); Young's modulus 14% low and 20% (32 cases); index 7% high and 11% (18 cases); dielectric constant κ 4% high and 24% (8 cases, and 2 with no value); Tauc gap 22% low and 29% (27 cases). Over amorphous materials of all sorts, they were 1% high and 2% for 50 bond lengths, and 1% high and 13% for 53 coordination numbers. Between like materials the Tauc gap did no better than predicting no change. There were too few cases to judge dielectric constant κ. No formation energy or thermal conductivity was compared.", "properties": {"density": {"bar": "met", "least_change_taken_as_resolved": "10%"}, "Young's modulus": {"bar": "missed, with an error in a change of 20%, against a bar of 13% and 44% for predicting no change", "least_change_taken_as_resolved": "22%"}, "refractive index": {"bar": "missed, with an error in a change of 11%, against a bar of 3.5% and 22% for predicting no change", "least_change_taken_as_resolved": "13%"}, "mean bond length": {"bar": "missed, with an error in a change of 2.7% among films, against a bar of 2% and 22% for predicting no change", "least_change_taken_as_resolved": "4%"}, "mean coordination number": {"bar": "missed, with an error in a change of 13% (15% among films), against a bar of 10% and 69% for predicting no change", "least_change_taken_as_resolved": "17%"}}, "failed": {"Tauc gap, between like materials": "an error in a change of 29%, against a bar of 9% and 24% for predicting no change"}}, "remarks": ["Tauc's line is fitted to the cells' mean r²SCAN spectrum of independent electrons, raised by that much, where α is 100,000 to 400,000 cm⁻¹."], "density_g_per_cm3": {"mean": 4.091, "standard_error": 0.033, "cells": 6}, "youngs_modulus_gpa": {"mean": 13.692, "standard_error": 0.582, "cells": 6}, "refractive_index": {"mean": 2.397, "standard_error": 0.015, "cells": 4}, "static_dielectric_constant": {"mean": 7.41, "standard_error": 0.155, "cells": 4}, "tauc_gap_ev": {"mean": 1.691, "standard_error": 0.103, "cells": 4}, "mean_coordination": {"mean": 2.583, "standard_error": 0.003, "cells": 6}, "mean_bond_length_angstrom": {"mean": 2.377, "standard_error": 0.001, "cells": 6}, "formation_energy_ev_per_atom": {"mean": -0.179, "standard_error": 0.002, "cells": 6}, "reuss_lower_bound_on_youngs_modulus_gpa": 11.241, "neighbours": {"Ge": {"Ge": {"number": 0.023, "median_distance_angstrom": 2.488}, "Se": {"number": 3.96, "median_distance_angstrom": 2.38}}, "Se": {"Ge": {"number": 1.617, "median_distance_angstrom": 2.38}, "Se": {"number": 0.394, "median_distance_angstrom": 2.35}}}, "spectrum": {"note": "Near and below the gap it includes the defect states that so fast a quench leaves.", "photon_energy_ev": [0.7, 1.2, 1.7, 2.2, 2.7, 3.2, 3.7, 4.2, 4.7], "epsilon_2": [0.0, 0.0, 0.025, 0.444, 2.205, 4.454, 5.289, 4.755, 4.899]}, "notes_on_the_results": {"remarks": ["HSE06's highest filled and lowest empty levels at Γ, which may be a defect's, lie 1.89, 2.11, 1.54, 1.89 eV apart in the cells. It puts the six levels on each side of the gap 0.63 eV further apart, on average, than r²SCAN does.", "The cells' own indices are 2.388, 2.360, 2.411, 2.429, and those cells' mean density is 4.116 g/cm³."]}, "run_times": ["melt and quench on a learned NEP in LAMMPS, and an anneal on PET-MAD-S 1.6, 6 runs (100 atoms): 1,033 to 1,195 s each on 4 vCPUs (AMD EPYC).", "r²SCAN+rVV10 relaxation in VASP, 6 runs (100 atoms): 370 to 1,486 s each on 16 vCPUs (AMD EPYC, Intel Xeon).", "r²SCAN response to a field in VASP, 4 runs (100 atoms): 935 to 3,420 s each on 16 vCPUs (AMD EPYC, Intel Xeon).", "r²SCAN+rVV10 force constants in VASP, 4 runs (100 atoms): 425 to 513 s each on 16 vCPUs (AMD EPYC, Intel Xeon).", "r²SCAN+rVV10 elastic constants in VASP, 6 runs (100 atoms): 825 to 1,074 s each on 16 vCPUs (AMD EPYC, Intel Xeon).", "HSE06 levels in VASP, 4 runs (100 atoms): 151 to 190 s each on 16 vCPUs (Intel Xeon).", "r²SCAN optical spectrum in VASP, 4 runs (100 atoms): 423 to 475 s each on 16 vCPUs (Intel Xeon)."]}